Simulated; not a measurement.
{"formula": "Sb", "space_group": "R-3m", "property": "sound speeds, the Debye temperature, and rough estimates of the thermal conductivity", "method": {"name": "Christoffel's equation for sound, starting from the crystal as relaxed in AM05", "program": "VASP 6.6.1", "run_in": "AM05", "by_quantity": ["Debye temperature, longitudinal speed of sound, transverse speed of sound: AM05, from the elastic constants"], "in_general": "The elastic constants, from strained cells in the ground state's own method, give the speeds and the Debye temperature. Cahill's model gives the conductivity of a glass, and Slack's formula a rough one for the crystal, with no scattering calculated and the anharmonicity guessed from Poisson's ratio. In our test on 51 measured crystals, with r²SCAN's elastic constants, Slack's was typically off by a factor of 2.6, either way. The ground state's own program gives the stresses. Our own scripts fit the elastic constants to them, and apply the published formulas."}, "structure": {"cell": {"a": 4.326, "c": 11.132}, "sites": [["Sb", "6c", 0, 0, 0.2346]], "relaxed_in": "AM05", "starting_structure": "a measured one from the Crystallography Open Database"}, "values": {"longitudinal_sound_speed_of_a_polycrystal_in_km/s": 3.44, "shear_sound_speed_of_a_polycrystal_in_km/s": 2.09, "Debye_mean_of_the_sound_speeds_in_km/s": 2.2, "highest_sound_speed_in_any_direction_in_km/s": 4.34, "lowest_sound_speed_in_any_direction_in_km/s": 1.56, "acoustic_impedance_of_a_polycrystal_in_MRayl": 23.2, "Debye_temperature_from_the_elastic_constants_in_K": 211, "least_lattice_thermal_conductivity_at_300_K_by_Cahill's_model_in_W/(m_K)": 0.43, "lattice_thermal_conductivity_at_300_K_by_Slack's_formula_in_W/(m_K)": 14.1}, "notes_on_the_results": {"notes": ["Sound, from the elastic constants by VASP's AM05: in a polycrystal 3.44 km/s lengthwise and 2.09 in shear, from a bulk modulus of 40.5 GPa, a shear modulus of 29.4 GPa and a density of 6.73 g/cm³. Its acoustic impedance is 23.2 MRayl.", "The three waves' speeds in km/s are 3.87, 3.01 and 1.56 along a; 2.63, 2.40 and 2.40 along c. Over all directions they range from 1.56 to 4.34.", "Debye temperature: 211 K, from a mean speed of 2.20 km/s, which is over the single crystal's directions and weights the slowest waves most.", "Cahill's model gives 0.43 W/(m K) at 300 K for the conductivity that its lattice would have as a glass, which is roughly the least that it could have.", "Slack's formula gives 14 W/(m K) at 300 K, for 2 atoms in the primitive cell and a Grüneisen parameter of 1.31, which is only guessed from Poisson's ratio, 0.21. No scattering of phonons was calculated."]}, "run_times": {"this_calculation": ["The learned potential PET-OMat, finite-difference Hessian to precondition DFT's relaxation, 4 runs (2 atoms): 7 to 8 s each on 4 vCPUs (Intel Xeon), summing to 31 s.", "VASP, AM05 relaxation in a fixed cell for the elastic constants, 4 runs (2 atoms, 19×19×19 k-mesh): from 5.9 min (3 steps) to 12 min (4 steps) on 16 vCPUs, summing to 34 min.", "Together these used 9.2 vCPU-hours."]}}